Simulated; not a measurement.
{"formula": "FeNi3", "space_group": "Pnma", "property": "orbital make-up of the electronic states", "method": {"name": "r²SCAN, with Löwdin's projections of the states", "program": "our DFT code", "known_error": "In our tests on 61 crystals, our DFT code and VASP agreed within 0.05 eV on a centre and 1 point on a share nine times in ten, but another choice of orbitals often changes a share by 10 to 60% of itself, and typically moves a centre by 0.1 eV, or by 0.3 for an early metal's d and 0.7 for a metal's p."}, "notes": ["Our DFT code projects the states on free atoms' orbitals, made orthogonal by Löwdin's method, and our own script averages over energy, so counts and shares are approximate.", "A shell's centre is the mean energy of the middle 80% of its filled states, over all its element's atoms, and its marks are the means around their 10% and 90% points. Its count includes its share of the bonds, so a formally empty shell has one too.", "Energies are from the Fermi level, and states are counted down to −12 eV. A shell may have gaps between its marks, so its centre is a mean and needn't be a level. Weight in a distant band can pull a mark far out, and the centre too.", "Densities of states are of both spins, and are converged to about 5%, except beside narrow peaks and in dips. Those at the Fermi level are averaged over about 0.1 eV, so beside a steep edge they take in its tail.", "The rest of the states lies in shells that aren't named, such as most elements' outer s, or in no orbital, as between the atoms. Most metals' empty p shells aren't projected on, so their neighbours' counts and shares take in part of that weight.", "The remaining notes are on the crystal's structure and ground state.", "r²SCAN puts the magnetic metals Cr, Fe and Co too low in energy beside many of their compounds, so one that has been made can seem unstable, most of all where that element is among its competing phases.", "r²SCAN can give a metal moments that are too large, or that the real one lacks, and can choose the wrong order."], "structure": {"cell": {"a": 4.303, "b": 8.119, "c": 4.974}, "sites": [["Fe", "4c", 0.0814, 0.25, 0.1105], ["Ni", "4c", 0.0858, 0.25, 0.6177], ["Ni", "8d", 0.247, 0.0014, 0.3691]], "relaxed_in": "r²SCAN", "starting_structure": "a calculated one from the Alexandria database"}, "values": {"filled_shells": {"Fe 3d": {"electrons_per_atom": 6.6, "centre_eV": -3.36, "lower_mark_eV": -5.3, "upper_mark_eV": -1.1}, "Ni 3d": {"electrons_per_atom": 8.8, "centre_eV": -2.37, "lower_mark_eV": -4.3, "upper_mark_eV": -0.9}}, "states_at_the_fermi_level_per_eV_per_atom": 0.77, "mean_states_per_eV_per_atom_in_ranges_from_the_fermi_level": {"−1.5 to 0 eV": 1.52, "−0.3 to 0 eV": 0.9, "0 to 0.3 eV": 0.78, "0 to 1.5 eV": 0.83}, "shares_at_the_fermi_level_percent": {"Ni 3d": 71, "Fe 3d": 16, "the rest": 13}, "states_at_the_fermi_level_per_eV_per_atom_of_its_element": {"Fe 3d": 0.49, "Ni 3d": 0.73}}, "ground_state": {"method": "r²SCAN", "program": "our DFT code", "energy_above_hull_meV_per_atom": 87, "magnetic_order": "ferromagnetic"}, "notes_on_the_results": {"notes": ["Within 1.5 eV of the Fermi level the density of states, per eV and atom and averaged over about 0.1 eV, is highest (3.22) at −1.30 eV. Within 1.5 eV of the Fermi level it is lowest (0.69) at +1.35 eV.", "The remaining notes are on the crystal's structure and ground state.", "The crystal lies 87 meV per atom above another structure of this formula, a measured one (COD 9013941) in space group Pm-3m."]}, "run_times": {"this_property": ["Our DFT code, r²SCAN single point with density of states (16 atoms, 280 k-points, 1,560-point k-mesh for the density of states, spin-polarised): 1.7 min on 16 vCPUs (AMD EPYC)."]}}